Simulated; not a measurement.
{"formula": "Ni2AuSn", "space_group": "Pmmn", "property": "optical response and colour of a metal", "method": {"name": "r²SCAN", "program": "dft", "known_error": "In our tests on 21 metals, its reflectance near 633 nm missed the measured one by 4 percentage points in the median, but by 19 to 28 in copper, TiN and AuAl₂, and in an earlier test by 38 in VN."}, "notes": ["The spectrum is that of independent particles, without local fields or spin–orbit coupling. The free electrons' damping isn't calculated, but taken as 0.1 eV. The transitions between bands are smeared by 0.1 eV, and their lifetimes, which would smooth peaks and dips, are left out.", "A reflectance is a flat surface's at normal incidence, and the colour is that of its mirror reflection in daylight. They and ε are means over polarisations. The film is free-standing and has that mean ε, and the sunlight is AM1.5G. The sphere is far smaller than the wavelength, and a value for a range is a mean over photon energy. The dip is the lowest clear local minimum from 390 to 750 nm, and its place is only rough.", "r²SCAN puts the filled d bands of Au too high, so any transitions from them begin too low, in a true metal by some tenths of an eV.", "The lowest plasmon is taken as the first energy at which ε₁ rises through zero with an ε₂ under 2, or under 5 if that zero is sharp. The strongest peak of energy loss can lie far higher. Over 8 eV ε₁ often grazes zero, so the plasmon can be many eV wide, and another zero could have counted. Its energy hasn't been tested against measurement."], "structure": {"origin_choice": 2, "cell": {"a": 4.389, "b": 5.907, "c": 4.454}, "sites": [["Ni", "4e", 0.25, 0.0002, 0.2089], ["Au", "2a", 0.25, 0.25, 0.7164], ["Sn", "2b", 0.25, 0.75, 0.7233]], "relaxed_in": "r²SCAN", "starting_structure": "a calculated one from the Alexandria database"}, "values": {"unscreened_plasma_energy_of_free_electrons_eV": 6.18, "least_unscreened_plasma_energy_over_polarisations_eV": 5.86, "polarisation_of_plasmon_and_onset": "along a", "lowest_plasmon_eV": 13.42, "interband_onset_eV": null, "reflectance_percent": {"450 nm": 44, "550 nm": 42, "633 nm": 44, "650 nm": 45}, "permittivity_at_633_nm": {"ε1": 0.03, "ε2": 11}, "dip_in_reflectance": {"wavelength_nm": 480, "reflectance_percent": 41}, "interband_ε2": {"0.5 eV": 20, "0.75 eV": 9.1, "1 eV": 13, "1.25 eV": 13, "1.5 eV": 11, "2 eV": 11, "3 eV": 13, "5 eV": 13}, "colour_CIELAB": {"L*": 71, "a*": 2, "b*": -1, "C*": 2}, "sunlight_absorbed_by_an_opaque_piece_percent": 41, "daylight_through_a_10_nm_film_percent": 36, "width_of_hyperbolic_range_eV": 0.0, "absorption_of_a_small_sphere_in_water_um2_per_um3": {"400 to 700 nm": 18, "700 to 1350 nm": 8.5}, "mean_interband_ε2_from_800_to_2500_nm": 12}, "ground_state": {"method": "r²SCAN", "program": "dft", "energy_above_hull_meV_per_atom": 76, "magnetic_order": "none"}, "notes_on_the_results": {"notes": ["The free electrons' plasma energy is 6.18 eV (6.5 along a, 5.9 along b and 6.2 along c). The plasmon is given for light polarised along a, where the crystal conducts best. That polarisation's ε₁ first rises through zero at 2.02 eV, but with an ε₂ of 11 that is too damped to count as a plasmon. The lowest zero that is sharp, or has little loss, is the plasmon at 13.42 eV.", "Up to 8 eV, the mean ε₂ of the transitions between bands has local peaks of 14 at 1.1 eV, 14 at 2.8 eV and 13 at 4.8 eV. For light polarised along a, the ε₂ of the transitions between bands is already over 1 at 0.3 eV, the lowest energy that is looked at, so no onset is given. A clear window, in which it stays under 1 just above the plasmon, is looked for only where the plasmon lies under 5 eV.", "At 633 nm, by axis, ε is −0.71 + 11i along a, 2.3 + 11i along b and −1.5 + 13i along c. Depending on the polarisation, it reflects 45% along a, 40% along b and 49% along c, a contrast of 9 points.", "Between 0.5 and 5 eV, a small sphere of it in water absorbs with its most prominent peak at 3.85 eV, where its cross-section for each volume is 42 μm² per μm³ and ε is −0.08 + 7.6i for the polarisation that absorbs most. The sphere's plasmon needs ε₁ near −3.5 and a small ε₂.", "From 2.92 eV to 3.44 eV, ε₁ is negative for one polarisation and positive for another, and that is the widest of several such stretches. But to count as hyperbolic it has to be larger in size than ε₂ in both, and no such range is 0.05 eV wide. Within that stretch it comes nearest at 3.00 eV, where ε is 0.51 + 12i along a, −0.43 + 14i along b and 1.4 + 14i along c."]}, "run_times": {"this_property": ["r²SCAN single point with independent-particle optics (8 atoms, 490 k-points, 245-point k-mesh for the optics, 128 bands, k·p interpolation between the k-points): 2.1 min on 4 vCPUs (Intel Xeon)."]}}